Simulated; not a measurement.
{"formula": "WNi9Zn2", "space_group": "P4/mmm", "property": "relaxed structure and formation energy", "method": {"name": "r²SCAN", "program": "dft", "known_error": "On magnetic metals in our tests, it missed measured formation enthalpies by 0.08 eV per atom and volumes by 2% on average. Its competing phases and elements may have used any of our builds. Put on one zero, their energies agreed within 0.13 meV per atom in nine of ten, but about one magnetic run in fifty ended in another state."}, "notes": ["A learned potential took the relaxation's first steps, and DFT finished it. No distortion of lower symmetry was looked for, except any that an order of spins or orbitals brings, so the crystal may be unstable against one.", "The values with spin–orbit coupling rest on a further run, with no atom moved and the spins started along c. All the others leave it out.", "The hull is built from a list of measured and predicted phases of these elements, in the same method. Most of those were relaxed by a learned potential and then loosely by DFT, which in a few left the potential's cell as it was.", "In our tests the cohesive energies of 22 transition metals missed by 0.4 eV per atom on average, and a compound carries its elements' errors in proportion.", "The states at the Fermi level are averaged over about 0.1 eV.", "A label such as Ni1 counts that element's sites, in the structure's order.", "The formation energy is relative to bcc W, ferromagnetic fcc Ni and hcp Zn.", "Our list of phases has no other structure of this formula, so none was compared.", "r²SCAN can give a metal moments that are too large, or that the real one lacks, and can choose the wrong order."], "caution": "Some of these results are doubtful; see the notes after them.", "structure": {"cell": {"a": 3.561, "c": 10.596}, "sites": [["W", "1a", 0, 0, 0], ["Ni", "1c", 0.5, 0.5, 0], ["Ni", "2e", 0, 0.5, 0.5], ["Ni", "2h", 0.5, 0.5, 0.3348], ["Ni", "4i", 0, 0.5, 0.1664], ["Zn", "2g", 0, 0, 0.3367]], "relaxed_in": "r²SCAN", "before_relaxation": {"source": "a calculated one from the Alexandria database", "space_group": "P4/mmm", "cell": {"a": 3.601, "c": 10.753}, "sites": [["W", "1a", 0, 0, 0], ["Ni", "1c", 0.5, 0.5, 0], ["Ni", "2e", 0, 0.5, 0.5], ["Ni", "2h", 0.5, 0.5, 0.334], ["Ni", "4i", 0, 0.5, 0.1656], ["Zn", "2g", 0, 0, 0.3367]]}}, "values": {"formation_energy_eV_per_atom": -0.119, "energy_above_hull_meV_per_atom": 7, "cohesive_energy_eV_per_atom": 4.52, "band_gap_eV": 0.0, "states_at_fermi_level_per_eV_per_atom": 0.47, "unenhanced_sommerfeld_coefficient_mJ_per_K2_per_mol_of_atoms": 1.11, "density_g_per_cm3": 10.42, "volume_Å3_per_atom": 11.19, "magnetic_order": "antiferromagnetic", "kind_of_order_is_decided_in_this_method": false, "net_moment_μB_per_formula_unit": 0.0, "formation_energy_with_spin_orbit_eV_per_atom": -0.118, "band_gap_with_spin_orbit_eV": 0.0, "states_at_fermi_level_with_spin_orbit_per_eV_per_atom": 0.47, "dimensions_of_bonding": 3, "is_polar": false, "nearest_neighbours_Å": {"Ni–Zn": 2.48, "Ni–Ni": 2.5, "W–Ni": 2.51}, "neighbours": {"W": "12 Ni (8 at 2.51 and 4 at 2.52 Å) [cuboctahedron]", "Ni1": "8 Ni at 2.51 Å and 4 W at 2.52 Å [cuboctahedron]", "Ni2": "4 Zn at 2.48 Å and 8 Ni (4 at 2.50 and 4 at 2.52 Å) [cuboctahedron]", "Ni3": "8 Ni (4 at 2.50 and 4 at 2.52 Å) and 4 Zn at 2.52 Å [cuboctahedron]", "Ni4": "2 W at 2.51 Å, 8 Ni (2 at 2.51 and 6 at 2.52 Å) and 2 Zn at 2.53 Å [cuboctahedron]", "Zn": "12 Ni (4 at 2.48, 4 at 2.52 and 4 at 2.53 Å) [cuboctahedron]"}, "shortest_distances_of_other_pairs_Å": {"Zn–Zn": 3.46, "W–W": 3.56, "W–Zn": 3.57}, "lowest_mixture_of_other_formulas": [{"formula": "WNi6Zn", "space_group": "P4/mmm", "share_of_atoms": 0.667, "formation_energy_eV_per_atom": -0.126, "structure_is_from": "OQMD"}, {"formula": "NiZn", "space_group": "P4/mmm", "share_of_atoms": 0.167, "formation_energy_eV_per_atom": -0.254, "structure_is_from": "the Materials Project"}, {"formula": "Ni", "share_of_atoms": 0.167}], "energy_above_that_mixture_meV_per_atom": 7}, "notes_on_the_results": {"notes": ["The relaxed crystal is itself among the listed phases, one from Alexandria.", "The magnetic order is undecided, since the lowest states are too close to rank with confidence."]}, "run_times": {"relaxation_and_ground_state": ["The learned potential PET-OMat, first guess at the structure, which DFT may not use (12 atoms): 7 s on 4 vCPUs (AMD EPYC).", "r²SCAN single point, 7 runs: from 6 s (12 atoms, 256 k-points, light settings) to 79 s (24 atoms, 392 k-points, spin-polarised) on 4 vCPUs, summing to 4.0 min.", "r²SCAN relaxation (12 atoms, 288 k-points, spin-polarised, 5 steps): 34 s on 4 vCPUs (Intel Xeon 6975P-C).", "r²SCAN single point, 12 runs (spin-polarised, light settings): from 57 s (12 atoms, 256 k-points) to 7.8 min (24 atoms, 128 k-points) on 4 vCPUs, summing to 41 min.", "r²SCAN single point with band energies (24 atoms, 392 k-points, bands at 100 k-points, spin-polarised): 2.1 min on 4 vCPUs (AMD EPYC 9R45).", "r²SCAN single point with density of states (24 atoms, 98 k-points, 784-point k-mesh for the density of states, spin-polarised): 5.6 min on 4 vCPUs (Intel Xeon Platinum 8259CL).", "r²SCAN+SOC single point with density of states (24 atoms, 98 k-points, 784-point k-mesh for the density of states): 51 s on one H100 GPU.", "Together these used 3.6 vCPU-hours and 51 s of an H100."]}}